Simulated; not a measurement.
{"formula": "HfAg", "space_group": "P4/nmm", "property": "surface energy and work function", "of": {"face": "(1 0 0)", "termination": "HfAg, with HfAg at 1.71 Å beneath it as cut"}, "method": {"name": "r²SCAN on a slab", "program": "dft", "known_error": "In our r²SCAN tests, work functions were 0.2 eV too low on average and up to 0.7 (37 faces of 16 crystals), and five elements' mean surface energies within 21% of measurement; compounds' are untested."}, "notes": ["The surface stress is rough: in our test on one face of a metal, it went from 0.8 to 1.9 N/m with the mesh and the thickness.", "The slab is bare and stoichiometric. A learned potential (PET-OMat) chose its cut and starting positions, from which r²SCAN relaxed it. A reconstruction may have been missed, and no other thickness was tried.", "The values leave out spin–orbit coupling."], "values": {"surface_energy_J_per_m2": 1.92, "work_function_eV": 3.52, "tensile_surface_stress_averaged_over_directions_N_per_m": 2.1, "outer_atoms_move_out_from_slab_middle_A": {"Hf": -0.14, "Ag": 0.03}}, "structure": {"origin_choice": 2, "cell": {"a": 3.423, "c": 6.592}, "sites": [["Hf", "2c", 0.25, 0.25, 0.1415], ["Ag", "2c", 0.25, 0.25, 0.6145]], "relaxed_in": "r²SCAN", "starting_structure": "a calculated one from the Materials Project", "slab": {"atoms": 20, "thickness_A": 17.1, "surface_cell": {"a": 3.42, "b": 6.59, "gamma": 90.0}}}, "ground_state": {"method": "r²SCAN", "program": "dft", "energy_above_hull_meV_per_atom": 0, "magnetic_order": "none"}, "notes_on_the_results": {"notes": ["The cut breaks 17.7 Hf–Ag (2.91 Å), 17.7 Hf–Hf (3.06 to 3.42 Å) and 8.9 Ag–Ag (2.85 Å) bonds per nm², for the two new faces together.", "Another cut of this face gives 2.01 J/m²."]}, "run_times": {"this_property": ["The learned potential PET-OMat, first guess at the structure, which DFT may not use (4 atoms): 10 s on 4 vCPUs (AMD EPYC).", "The learned potential PET-OMat, screening and relaxations of candidate slabs, 3 runs (at most 112 atoms): from 23 s (1 face) to 2.1 min (14 faces) on 16 vCPUs (AMD EPYC), summing to 3.0 min.", "r²SCAN relaxation in a fixed cell (8 atoms, 121 k-points, cell with vacuum, 4 steps): 18 s on 4 vCPUs (AMD EPYC).", "r²SCAN relaxation in a fixed cell, 4 runs (cell with vacuum): from 41 s (20 atoms, 66 k-points, 6 steps) to 3.5 min (40 atoms, 33 k-points, 5 steps) on 16 vCPUs (AMD EPYC), summing to 8.1 min.", "r²SCAN single point, 6 runs: from 25 s (8 atoms, 256 k-points, cell with vacuum) to 75 s (8 atoms, 1,408 k-points) on 4 vCPUs (AMD EPYC), summing to 4.4 min.", "r²SCAN single point, 4 runs (cell with vacuum): from 38 s (20 atoms, 144 k-points) to 3.2 min (40 atoms, 80 k-points) on 16 vCPUs (AMD EPYC), summing to 7.7 min.", "Together these used 5.3 vCPU-hours.", "These runs were for 5 cuts of its faces together."]}}